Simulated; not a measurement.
{"formula": "Nd4PdO7", "space_group": "P-1", "property": "surface energy and band edges", "of": {"face": "(1 1 4)", "termination": "O, with Nd4PdO5 at 0.39 Å beneath it as cut"}, "method": {"name": "r²SCAN on a slab", "program": "our DFT code", "known_error": "In our r²SCAN tests on ten faces, ionisation energies were 0.8 eV too low on average and up to 1.7 (MgO and ZnO), and seven faces' affinities 0.4 eV off on average and up to 1.2; the surface energy is untested."}, "notes": ["The band edges are the crystal's own, and leave out the face's states in the gap.", "The band edges leave out the 4f levels of Nd, which may really lie in the gap and set the ionisation energy or the affinity.", "The slab is bare and stoichiometric. A learned potential (PET-OMat) chose its cut and starting positions, from which r²SCAN relaxed it, with its middle held. A reconstruction may have been missed.", "The remaining notes are on the crystal's structure and ground state.", "Nd is calculated as trivalent, with its 4f electrons held in the core, so their moment and levels are left out. Its PAW file is pslibrary's, regenerated with an added f projector that was set by agreement with VASP.", "In our tests on compounds of Rh, Ir, Pd, Pt or Au with oxygen or a halogen, the gap in r²SCAN was typically 30 to 50% narrower than HSE06's, which may itself be too wide."], "values": {"surface_energy_J_per_m2": 1.39, "ionisation_energy_eV": 4.37, "electron_affinity_eV": 3.04, "gap_at_face_eV": 0.69, "filled_surface_states_above_valence_top_eV": 0.46, "empty_surface_states_below_conduction_bottom_eV": 0.17, "tensile_surface_stress_averaged_over_directions_N_per_m": 1.3, "outer_atoms_move_out_from_slab_middle_A": {"O": -0.46}}, "structure": {"cell": {"a": 6.978, "b": 7.308, "c": 7.952, "alpha": 69.51, "beta": 71.87, "gamma": 84.02}, "sites": [["Nd", "2i", 0.2098, 0.6052, 0.2688], ["Nd", "2i", 0.2073, 0.6284, 0.7853], ["Nd", "2i", 0.3323, 0.172, 0.6218], ["Nd", "2i", 0.3625, 0.142, 0.1447], ["Pd", "1a", 0, 0, 0], ["Pd", "1b", 0, 0, 0.5], ["O", "2i", 0.0499, 0.9355, 0.2576], ["O", "2i", 0.1529, 0.4163, 0.0958], ["O", "2i", 0.1553, 0.4599, 0.5998], ["O", "2i", 0.2603, 0.8603, 0.9187], ["O", "2i", 0.2925, 0.9268, 0.4925], ["O", "2i", 0.4392, 0.3399, 0.2982], ["O", "2i", 0.4917, 0.2111, 0.8241]], "relaxed_in": "r²SCAN", "starting_structure": "a calculated one from the Materials Project", "slab": {"atoms": 216, "thickness_A": 17.8, "surface_cell": {"a": 9.56, "b": 19.07, "gamma": 92.0}}}, "ground_state": {"method": "r²SCAN", "program": "our DFT code", "energy_above_hull_meV_per_atom": 4, "magnetic_order_without_4f_moments": "none"}, "notes_on_the_results": {"notes": ["Relaxing forms new Nd–O bonds of 2.58 Å in place of severed ones.", "A calculation of the band edges in HSE06 failed.", "The cut breaks 15.4 Nd–O (2.31 to 2.69 Å) and 2.2 Pd–O (2.06 to 2.07 Å) bonds per nm², besides 2.2 Nd–Pd (3.08 to 3.10 Å) contacts, for the two new faces together."]}, "run_times": {"this_property": ["The learned potential PET-OMat, first guess at the structure, which DFT may not use (24 atoms): 9 s on 4 vCPUs (AMD EPYC).", "The learned potential PET-OMat, screening and relaxations of candidate slabs, 5 runs: from 8 s (at most 128 atoms) to 11 min (at most 128 atoms, 16 faces) on 16 vCPUs (AMD EPYC), summing to 22 min.", "Our DFT code, r²SCAN relaxation in a fixed cell, 5 runs (cell with vacuum): from 34 s (48 atoms, 9 k-points, 8 steps) to 5.3 min (192 atoms, 6 k-points, 6 steps) on 16 vCPUs (AMD EPYC), summing to 14 min.", "Our DFT code, r²SCAN single point, 13 runs: from 11 s (24 atoms, 36 k-points) to 10 min (192 atoms, 8 k-points, cell with vacuum) on 16 vCPUs, summing to 32 min.", "Our DFT code, r²SCAN single point (192 atoms, 21 k-points, cell with vacuum): 7.2 min on 32 vCPUs (AMD EPYC).", "Our DFT code, r²SCAN single point with band energies, 3 runs: from 8 s (24 atoms, 45 k-points, bands at 1 k-point) to 10 min (192 atoms, 8 k-points, bands at 11 k-points, cell with vacuum) on 16 vCPUs, summing to 20 min.", "Our DFT code, r²SCAN single point with band energies (24 atoms, 18 k-points, bands at 1 k-point): 27 s on 4 vCPUs (Intel Xeon).", "Our DFT code, HSE06 single point with band energies (24 atoms, 45 k-points, bands at 6 k-points): 9.3 min on 32 vCPUs (Intel Xeon).", "Our DFT code, HSE06 single point, out of memory (144 atoms, 2 k-points, cell with vacuum): 70 s on 16 vCPUs (AMD EPYC).", "Our DFT code, HSE06 single point (120 atoms, 3 k-points, cell with vacuum): 3.6 h on 32 vCPUs (Intel Xeon).", "Together these used 148 vCPU-hours.", "These runs were for 3 cuts of its faces together."]}}